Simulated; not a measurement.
{"formula": "Ba2MgIr2Ga", "space_group": "Ibam", "property": "electric field gradients and quadrupole couplings", "method": {"name": "r²SCAN", "program": "dft", "known_error": "These runs use's own PAW data, which differ from the ground state's."}, "notes": ["The gradients are for atoms at rest. Vzz is the tensor's principal value of largest size. A coupling is the size of eQVzz/h, for the isotope's tabulated quadrupole moment Q (Stone, IAEA, INDC(NDS)-0833, 2021).", "Spin–orbit coupling is left out, which can move the gradients at and beside Ir. In our tests it moved some heavy elements' by next to nothing, and Bi's in Bi₂Se₃ by over half."], "caution": "Some of these results are doubtful; see the notes after them.", "values": {"sites": {"Ba": {"Vzz_1e21_V_per_m2": -1.35, "asymmetry": 0.72, "isotope": "137Ba", "quadrupole_coupling_size_MHz": 7.72, "highest_NQR_line_MHz": 4.18}, "Mg": {"Vzz_1e21_V_per_m2": 0.41, "asymmetry": 0.01, "isotope": "25Mg", "quadrupole_coupling_size_MHz": 1.97, "highest_NQR_line_MHz": 0.591}, "Ir": {"Vzz_1e21_V_per_m2": -6.29, "asymmetry": 0.87, "Vzz_axis": "at 40° to its shortest bond (to Ga)", "isotope": "191Ir", "quadrupole_coupling_size_MHz": 124, "highest_NQR_line_MHz": 69.5}, "Ga": {"Vzz_1e21_V_per_m2": -0.68, "asymmetry": 0.9, "isotope": "69Ga", "quadrupole_coupling_size_MHz": 2.81, "highest_NQR_line_MHz": 1.59}}}, "structure": {"cell": {"a": 6.121, "b": 15.912, "c": 6.226}, "sites": [["Ba", "8j", 0.2478, 0.3318, 0], ["Mg", "4a", 0, 0, 0.25], ["Ir", "8j", 0.228, 0.5906, 0], ["Ga", "4b", 0.5, 0, 0.25]], "relaxed_in": "r²SCAN", "starting_structure": "a calculated one from the Alexandria database"}, "ground_state": {"method": "r²SCAN", "program": "dft", "energy_above_hull_meV_per_atom": 66, "magnetic_order": "none"}, "notes_on_the_results": {"notes": ["At Ir, a coarser mesh of k-points changes the gradient by 7%.", "By Löwdin's projections in the DFT code, Ir's d orbitals hold 8.40 electrons, and dxy + dx²−y² − (dxz + dyz)/2 − dz² is +0.07, with z along the axis of Vzz. These counts move charge from anions to cations, so they compare only between sites with like neighbours, and to about 0.03 electron. A positive imbalance makes Vzz more positive, but uneven p orbitals, which aren't counted, often outweigh it.", "The gradient at Ir is less sure than the known error says.", "At Ba, Mg and Ga, a coarser mesh of k-points may change the gradient by up to a quarter, or by 0.04 × 10²¹ V/m² where it is small.", "Where the asymmetry is near 1, Vzz's sign and axis say little."]}, "run_times": {"this_property": ["r²SCAN single point with electric field gradients (12 atoms, 768 k-points): 2.5 min on 4 vCPUs (Intel Xeon).", "r²SCAN single point with electric field gradients on a coarser k-mesh as a check (12 atoms, 288 k-points): 24 s on 4 vCPUs (Intel Xeon).", "r²SCAN single point (12 atoms, 288 k-points): 15 s on 16 vCPUs (AMD EPYC).", "Together these used 16 vCPU-minutes."]}}